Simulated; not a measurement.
{"series": "Crystals in Fm-3m with 1+6 Pt and 1 X in the primitive cell: Hall coefficients", "what_changes": "the element X, and at times its site or the structure's type", "about": "These values are gathered from the members' own records, and the series may have further members that aren't given here. A pair of members is compared in the methods that have both. The methods disagree on it if two put it in opposite orders, each by more than any stated margin, and it's otherwise too close to tell if one is within that margin. Signs are counted likewise. A percentage is null where the mean size is within the margin. Agreement between methods doesn't show that they're right.", "quantities": [{"quantity": "the mean weak-field Hall coefficient at 295 K, for equal mean free paths, in 1e-10 m³/C", "methods_and_checks": ["Plane-wave PAW DFT, on perfect crystals at zero pressure, some of which may really be disordered, or stable only at another pressure or temperature. The main method is r²SCAN. Every method takes the main one's 0 K lattice. The transport is semiclassical, and the scattering isn't calculated: all states are assumed to have equal paths. The mean is a third of the Hall tensor's trace, and is negative for electrons. Our Hall coefficients missed their lab check, which was fixed beforehand for equal paths. In 15 nonmagnetic compounds at room temperature, two of them silicides and none an aluminide, the main method's differed from the measured ones by a median 59%, with one sign wrong, and 5 of 14 elements' signs were wrong too. For equal times the compounds' differed by 57%, with no sign wrong. With the phonons' own scattering they differed by 39%, with no sign wrong, in the 14 that gave a value. Most of the measurements are of films or were read off figures, and three doubtful ones were left out. Other studies of three of our worst misses, which we looked for only afterwards, differ from those used by up to tenfold and lie nearer to ours, so these figures may overstate our errors up to twofold."], "members": [{"member": "LiPt7 (Fm-3m)", "note": "In HSE06 the program warned of a possible lower state, with a gap or unpaired spins, though true metals can get that warning too. None was searched for. The mean Hall coefficient's sign depends on the scattering: r²SCAN's for equal paths is the opposite of that for equal times, and so may be wrong. In r²SCAN its bands' parts of the mean Hall coefficient for equal paths nearly cancel, so unequal scattering could change even its sign.", "r²SCAN": 0.198, "PBEsol": 0.228, "LAK": 0.193, "HSE06": 0.146, "r²SCAN with spin–orbit coupling": -0.016}, {"member": "Pt7Cu (Fm-3m)", "note": "In HSE06 the program warned of a possible lower state, with a gap or unpaired spins, though true metals can get that warning too. None was searched for. The mean Hall coefficient's sign depends on the scattering: r²SCAN's for equal paths is the opposite of that for equal times, and so may be wrong. In r²SCAN its bands' parts of the mean Hall coefficient for equal paths nearly cancel, so unequal scattering could change even its sign. In r²SCAN, PBEsol and LAK the run for a better Hall tensor at 295 K gave no value, so it's that of the program's orbits, and may be 10% off or much more.", "r²SCAN": 0.154, "PBEsol": 0.165, "LAK": 0.13, "HSE06": 0.028, "r²SCAN with spin–orbit coupling": 0.067}], "agreement": {"margin": 0.05, "all methods": {"on_each_member's_sign": {"agree": 0, "disagree": 0, "too_close_to_tell": 2}, "on_each_pair's_order": {"agree": 0, "disagree": 1}}, "PBEsol against r²SCAN": {"on_each_member's_sign": {"agree": 2, "disagree": 0}, "on_each_pair's_order": {"agree": 0, "disagree": 0, "too_close_to_tell": 1}, "mean_difference": 0.0205, "mean_absolute_difference_as_percent_of_the_mean_size": 11.6, "mean_absolute_difference_in_changes_between_members_as_percent_of_their_mean_size": null}, "LAK against r²SCAN": {"on_each_member's_sign": {"agree": 2, "disagree": 0}, "on_each_pair's_order": {"agree": 0, "disagree": 0, "too_close_to_tell": 1}, "mean_difference": -0.0145, "mean_absolute_difference_as_percent_of_the_mean_size": 8.2, "mean_absolute_difference_in_changes_between_members_as_percent_of_their_mean_size": null}, "HSE06 against r²SCAN": {"on_each_member's_sign": {"agree": 1, "disagree": 0, "too_close_to_tell": 1}, "on_each_pair's_order": {"agree": 0, "disagree": 0, "too_close_to_tell": 1}, "mean_difference": -0.089, "mean_absolute_difference_as_percent_of_the_mean_size": 50.6, "mean_absolute_difference_in_changes_between_members_as_percent_of_their_mean_size": null}, "r²SCAN with spin–orbit coupling against r²SCAN": {"on_each_member's_sign": {"agree": 1, "disagree": 0, "too_close_to_tell": 1}, "on_each_pair's_order": {"agree": 0, "disagree": 0, "too_close_to_tell": 1}, "mean_difference": -0.151, "mean_absolute_difference_as_percent_of_the_mean_size": 85.5, "mean_absolute_difference_in_changes_between_members_as_percent_of_their_mean_size": null}}}, {"quantity": "the mean weak-field Hall coefficient at 295 K, for equal relaxation times, in 1e-10 m³/C", "methods_and_checks": ["Plane-wave PAW DFT, on perfect crystals at zero pressure, some of which may really be disordered, or stable only at another pressure or temperature. The main method is r²SCAN. Every method takes the main one's 0 K lattice. The transport is semiclassical, and the scattering isn't calculated: all states are assumed to have equal times. The mean is a third of the Hall tensor's trace, and is negative for electrons. Our Hall coefficients missed their lab check, which was fixed beforehand for equal paths. In 15 nonmagnetic compounds at room temperature, two of them silicides and none an aluminide, the main method's differed from the measured ones by a median 59%, with one sign wrong, and 5 of 14 elements' signs were wrong too. For equal times the compounds' differed by 57%, with no sign wrong. With the phonons' own scattering they differed by 39%, with no sign wrong, in the 14 that gave a value. Most of the measurements are of films or were read off figures, and three doubtful ones were left out. Other studies of three of our worst misses, which we looked for only afterwards, differ from those used by up to tenfold and lie nearer to ours, so these figures may overstate our errors up to twofold."], "members": [{"member": "LiPt7 (Fm-3m)", "note": "In HSE06 the program warned of a possible lower state, with a gap or unpaired spins, though true metals can get that warning too. None was searched for. The mean Hall coefficient's sign depends on the scattering: r²SCAN's for equal paths is the opposite of that for equal times, and so may be wrong. In r²SCAN its bands' parts of the mean Hall coefficient for equal paths nearly cancel, so unequal scattering could change even its sign.", "r²SCAN": -0.455, "PBEsol": -0.242, "LAK": -0.535, "HSE06": -0.654, "r²SCAN with spin–orbit coupling": 0.134}, {"member": "Pt7Cu (Fm-3m)", "note": "In HSE06 the program warned of a possible lower state, with a gap or unpaired spins, though true metals can get that warning too. None was searched for. The mean Hall coefficient's sign depends on the scattering: r²SCAN's for equal paths is the opposite of that for equal times, and so may be wrong. In r²SCAN its bands' parts of the mean Hall coefficient for equal paths nearly cancel, so unequal scattering could change even its sign. In r²SCAN, PBEsol and LAK the run for a better Hall tensor at 295 K gave no value, so it's that of the program's orbits, and may be 10% off or much more.", "r²SCAN": -0.713, "PBEsol": -0.592, "LAK": -0.794, "HSE06": -0.754, "r²SCAN with spin–orbit coupling": 0.003}], "agreement": {"margin": 0.05, "all methods": {"on_each_member's_sign": {"agree": 0, "disagree": 1, "too_close_to_tell": 1}, "on_each_pair's_order": {"agree": 1, "disagree": 0}}, "PBEsol against r²SCAN": {"on_each_member's_sign": {"agree": 2, "disagree": 0}, "on_each_pair's_order": {"agree": 1, "disagree": 0}, "mean_difference": 0.167, "mean_absolute_difference_as_percent_of_the_mean_size": 28.6, "mean_absolute_difference_in_changes_between_members_as_percent_of_their_mean_size": 35.7}, "LAK against r²SCAN": {"on_each_member's_sign": {"agree": 2, "disagree": 0}, "on_each_pair's_order": {"agree": 1, "disagree": 0}, "mean_difference": -0.0805, "mean_absolute_difference_as_percent_of_the_mean_size": 13.8, "mean_absolute_difference_in_changes_between_members_as_percent_of_their_mean_size": 0.4}, "HSE06 against r²SCAN": {"on_each_member's_sign": {"agree": 2, "disagree": 0}, "on_each_pair's_order": {"agree": 1, "disagree": 0}, "mean_difference": -0.12, "mean_absolute_difference_as_percent_of_the_mean_size": 20.5, "mean_absolute_difference_in_changes_between_members_as_percent_of_their_mean_size": 61.2}, "r²SCAN with spin–orbit coupling against r²SCAN": {"on_each_member's_sign": {"agree": 0, "disagree": 1, "too_close_to_tell": 1}, "on_each_pair's_order": {"agree": 1, "disagree": 0}, "mean_difference": 0.652, "mean_absolute_difference_as_percent_of_the_mean_size": 111.7, "mean_absolute_difference_in_changes_between_members_as_percent_of_their_mean_size": 49.2}}}, {"quantity": "the transverse magnetoresistance at 295 K, in 10 T and for a path of 10 nm, in %", "methods_and_checks": ["Plane-wave PAW DFT, on perfect crystals at zero pressure, some of which may really be disordered, or stable only at another pressure or temperature. The main method is r²SCAN. Every method takes the main one's 0 K lattice. The transport is semiclassical, and the scattering isn't calculated: all states are assumed to have equal paths. It's a mean over three axes at right angles, and has no lab check."], "members": [{"member": "LiPt7 (Fm-3m)", "note": "In HSE06 the program warned of a possible lower state, with a gap or unpaired spins, though true metals can get that warning too. None was searched for.", "r²SCAN": 4.4, "PBEsol": 4.4, "LAK": 4.4, "HSE06": 4.1, "r²SCAN with spin–orbit coupling": 2.4}, {"member": "Pt7Cu (Fm-3m)", "note": "In HSE06 the program warned of a possible lower state, with a gap or unpaired spins, though true metals can get that warning too. None was searched for.", "r²SCAN": 4.5, "PBEsol": 4.8, "LAK": 4.5, "HSE06": 4.3, "r²SCAN with spin–orbit coupling": 2.7}], "agreement": {"margin": 0.01, "all methods": {"on_each_member's_sign": {"agree": 2, "disagree": 0}, "on_each_pair's_order": {"agree": 1, "disagree": 0}}, "PBEsol against r²SCAN": {"on_each_member's_sign": {"agree": 2, "disagree": 0}, "on_each_pair's_order": {"agree": 1, "disagree": 0}, "mean_difference": 0.15, "mean_absolute_difference_as_percent_of_the_mean_size": 3.4, "mean_absolute_difference_in_changes_between_members_as_percent_of_their_mean_size": 300.0}, "LAK against r²SCAN": {"on_each_member's_sign": {"agree": 2, "disagree": 0}, "on_each_pair's_order": {"agree": 1, "disagree": 0}, "mean_difference": 0.0, "mean_absolute_difference_as_percent_of_the_mean_size": 0.0, "mean_absolute_difference_in_changes_between_members_as_percent_of_their_mean_size": 0.0}, "HSE06 against r²SCAN": {"on_each_member's_sign": {"agree": 2, "disagree": 0}, "on_each_pair's_order": {"agree": 1, "disagree": 0}, "mean_difference": -0.25, "mean_absolute_difference_as_percent_of_the_mean_size": 5.6, "mean_absolute_difference_in_changes_between_members_as_percent_of_their_mean_size": 100.0}, "r²SCAN with spin–orbit coupling against r²SCAN": {"on_each_member's_sign": {"agree": 2, "disagree": 0}, "on_each_pair's_order": {"agree": 1, "disagree": 0}, "mean_difference": -1.9, "mean_absolute_difference_as_percent_of_the_mean_size": 42.7, "mean_absolute_difference_in_changes_between_members_as_percent_of_their_mean_size": 200.0}}}]}